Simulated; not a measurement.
{"material": "amorphous SiO₂/largely crystalline HfO₂ with an oxide layer of 75% Gd and 25% Zr", "family": "dipole layers between amorphous silica and largely crystalline hafnia", "design": {"dopant": "Zr", "codopant": "Gd", "share": 75}, "added_cations_1e14_per_cm2": {"Gd": 5.44, "Zr": 1.81}, "method": "Learned potentials made this structure. NEP89 quenched the two films, and PET-MAD relaxed them, and then, with every mass set to 25 u, melted the middle of the stack at 5000 K, held it at 3200 K for 4.5 ps, cooled it to 1400 K in 9 ps and then to 100 K, and relaxed it. r²SCAN in VASP at 420 eV (PAW, Γ point, dipole correction) then relaxed it for up to 12 steps, towards 0.12 eV/Å. Atoms tagged 0 stayed where the potentials put them, and those tagged 2 moved as one body. A threshold shift is the vacuum step of a blank, which is the same stack with a layer of HfO₂, less this stack's. The learned potential is poor for open 4f shells, so it melted Y in place of Gd, and only the DFT relaxation tells the two apart. There Gd is trivalent, with its 4f electrons held in the core, so their levels are left out of the gap. Our DFT code has no PAW file of Eu, Gd or Yb with 4f in the core, so VASP calculated these cells. The undoped ones are our DFT code's.", "check_against_measurements": "This method missed its check: for six elements, differences between mean shifts were 0.32 V off, where 0.25 was allowed and predicting no change gives 0.44. That supports a large change's direction, and not its size. The other quantities are unchecked. Measured with Gd alone, in other stacks: about −0.35 V from a cap of unknown dose, though +0.11 V without the gate's silicon overlayer (Caraveo-Frescas et al., Applied Physics Letters, 2012). No measured shift was compared for Zr.", "limits": "There is no silicon channel, gate metal or fixed charge, and the layer was put at the interface by hand. The potentials have no explicit long-range electrostatics. PET-MAD's energies favour large dipoles more than r²SCAN's do, so it probably exaggerates differences between layers. The slab's free faces can set its gap. The melt's height is fixed by an assumed volume for each oxide, which the added thickness mostly repeats.", "note": "This is one small glass. Its step scatters from glass to glass by 0.6 to 1.2 V, depending on the layer, so only the mean of many is a prediction. A state's shares are of its weight inside VASP's PAW spheres, and another division would give other shares.", "zero_of_the_shifts": "The blank only adds HfO₂ to HfO₂, which should shift nothing, yet its vacuum step lies 0.26 ± 0.05 V from that of the stack with no layer, for an unknown cause. So the zero of these shifts is unsure by about that much, and those from the blank were mostly more negative than the measured ones. This layer's mean shift is negative from the blank and positive from the stack with no layer, so the calculation doesn't show which way it moves a threshold.", "threshold_shift_of_all_cells_V": {"mean": -0.244, "standard_error": 0.07, "cells": 128, "mean_from_the_stack_with_no_layer": 0.021}, "r2SCAN": {"vacuum_step_hafnia_less_silica_eV": -0.239, "slab_gap_eV": 4.29, "highest_filled_state_shares": {"O": 0.94, "Si": 0.0, "Hf": 0.06, "Gd": 0.0, "Zr": 0.0}, "lowest_empty_state_shares": {"O": 0.16, "Si": 0.01, "Hf": 0.53, "Gd": 0.09, "Zr": 0.19}, "threshold_shift_V": -1.156, "largest_force_left_eV_per_angstrom": 0.187, "dopants": {"Gd": {"effective_coordination_number": 5.14, "oxygen_bond_angstrom": 2.293, "share_of_its_oxygens_on_Si": 0.62, "share_of_its_oxygens_on_Hf": 0.5}, "Zr": {"effective_coordination_number": 4.81, "oxygen_bond_angstrom": 2.054, "share_of_its_oxygens_on_Si": 0.2, "share_of_its_oxygens_on_Hf": 0.6}}, "Si_O_Si_bridges": 39, "oxygens_on_one_Si": 18, "O_O_bonds": 0}, "structure_from_the_learned_potentials": {"cell_angstrom": [10.5, 10.5, 29.0], "elements": "O O Si O Si O O O O O Si Si O O O O O O O Si O O Si O O O O O Si O O O O Si O Si O Si O O Si O O O Si O O O Si O Si Si Si Si Si O O O O O O O O O Si Si Si Si O Si O Si O O O Hf O O O O O O O Hf Hf O O O O O Hf Hf O O O O O O Hf Hf O O Hf O Hf O O Hf Hf O Hf Hf O O Hf O Hf O O Hf O O O O O O Hf O Hf O O Hf O O O Hf O Hf Hf O O Hf Hf O Gd O Gd Gd O Zr Gd O O O O Gd O O O Gd O Zr O O O", "tags": "111011001000011111000100110010101011101010011011010000000011000001111111212212121112222111212211112111111221122112221222212122221122111211222112111111111111111111111", "positions_angstrom": [[4.476, 3.074, 15.687], [10.198, 4.595, 9.49], [1.291, 0.747, 9.181], [2.556, 7.418, 8.625], [1.474, 0.279, 13.525], [0.57, 9.909, 14.607], [2.048, 0.667, 7.798], [3.734, 3.728, 5.864], [1.398, 9.706, 9.701], [0.396, 8.59, 7.58], [4.088, 7.032, 8.275], [5.14, 9.681, 6.746], [4.251, 5.845, 7.187], [8.887, 1.745, 10.89], [0.538, 0.608, 12.198], [6.098, 4.793, 12.341], [0.159, 7.504, 9.909], [0.761, 3.552, 11.68], [7.866, 5.01, 7.476], [4.957, 4.532, 6.549], [5.914, 10.472, 7.947], [8.23, 10.44, 9.234], [1.022, 4.642, 8.438], [4.654, 8.32, 7.485], [3.412, 3.327, 11.733], [6.44, 8.871, 10.14], [7.579, 8.41, 7.776], [7.849, 2.363, 8.215], [7.519, 7.6, 17.724], [9.134, 9.117, 5.704], [7.756, 3.325, 15.989], [1.551, 3.405, 7.526], [6.945, 4.233, 9.83], [1.189, 8.236, 8.929], [8.74, 9.896, 12.243], [10.177, 4.627, 11.133], [5.001, 7.638, 12.072], [7.139, 3.821, 8.295], [10.487, 5.981, 12.05], [9.204, 5.132, 5.332], [2.174, 3.299, 10.778], [6.347, 9.361, 5.67], [3.873, 10.435, 6.073], [2.163, 4.538, 9.647], [2.528, 5.67, 14.946], [7.524, 7.031, 5.589], [7.285, 6.616, 10.968], [10.317, 1.337, 8.789], [2.306, 0.413, 6.214], [2.027, 1.841, 10.098], [7.704, 5.474, 5.927], [7.001, 9.549, 8.77], [0.225, 5.644, 5.72], [2.143, 3.384, 5.984], [7.676, 8.526, 6.151], [5.615, 3.677, 7.766], [6.231, 4.824, 5.52], [2.024, 1.841, 5.481], [4.98, 6.722, 9.58], [9.067, 1.58, 13.625], [0.423, 7.21, 5.264], [0.58, 5.734, 7.314], [1.295, 9.807, 5.549], [1.266, 4.502, 5.156], [0.193, 8.676, 5.989], [5.829, 7.473, 10.733], [7.203, 4.932, 11.239], [8.794, 1.453, 9.276], [8.671, 4.404, 11.679], [9.404, 0.874, 12.212], [6.588, 5.713, 14.886], [10.353, 6.324, 13.693], [9.178, 6.884, 22.01], [1.885, 5.518, 18.478], [7.428, 9.637, 23.783], [5.681, 8.348, 23.404], [3.946, 0.351, 20.122], [2.183, 4.364, 21.82], [0.695, 8.372, 19.628], [3.932, 1.954, 23.842], [0.338, 3.097, 19.566], [5.752, 1.756, 13.865], [2.874, 10.031, 13.266], [9.185, 3.106, 23.408], [0.43, 0.52, 22.309], [5.686, 4.356, 21.823], [0.434, 1.954, 23.837], [3.646, 0.404, 15.912], [0.052, 5.628, 20.224], [7.073, 3.084, 19.394], [9.179, 8.349, 23.402], [9.178, 9.766, 19.68], [3.926, 9.638, 23.778], [7.43, 7.197, 23.83], [4.382, 3.085, 19.876], [9.298, 0.401, 18.098], [3.928, 5.708, 20.134], [4.587, 8.49, 15.335], [7.43, 5.765, 22.304], [5.07, 9.739, 16.974], [6.325, 8.623, 18.019], [9.466, 7.646, 13.55], [3.582, 6.453, 18.112], [6.539, 10.472, 15.667], [2.256, 9.676, 19.589], [3.927, 7.199, 23.83], [3.93, 4.394, 23.775], [2.423, 3.906, 19.64], [0.443, 1.51, 18.258], [0.426, 9.64, 23.774], [3.929, 5.768, 22.304], [8.043, 5.309, 16.138], [7.507, 5.533, 20.235], [7.434, 1.952, 23.844], [3.931, 0.52, 22.316], [0.432, 4.395, 23.771], [2.686, 2.256, 16.104], [5.684, 9.607, 21.825], [2.181, 6.887, 22.006], [5.685, 3.103, 23.41], [2.183, 1.635, 22.021], [0.482, 0.362, 20.156], [5.68, 6.881, 22.013], [4.748, 4.952, 17.855], [2.178, 9.61, 21.82], [9.182, 4.36, 21.82], [2.183, 3.106, 23.406], [5.683, 1.631, 22.028], [5.708, 1.48, 19.687], [1.716, 10.484, 17.833], [9.181, 1.635, 22.024], [7.432, 0.518, 22.317], [8.718, 7.931, 18.818], [7.438, 0.344, 20.18], [3.829, 5.688, 13.979], [2.179, 8.351, 23.399], [2.947, 6.588, 16.21], [5.765, 4.663, 19.574], [0.429, 5.77, 22.298], [7.435, 4.393, 23.778], [9.174, 9.61, 21.823], [9.104, 4.293, 19.721], [0.103, 6.809, 18.484], [0.431, 7.199, 23.826], [4.626, 3.659, 13.381], [2.0, 4.162, 15.194], [8.557, 9.336, 14.671], [2.027, 8.89, 15.966], [2.437, 2.611, 18.091], [6.216, 2.039, 15.836], [4.986, 10.196, 13.797], [6.718, 8.641, 13.725], [0.557, 7.719, 16.85], [0.472, 2.224, 16.414], [9.394, 5.165, 17.873], [9.189, 7.981, 11.342], [8.191, 7.657, 16.229], [6.97, 6.073, 17.747], [5.561, 1.122, 17.741], [10.404, 3.009, 14.563], [3.511, 8.579, 18.164], [5.498, 7.07, 14.037], [9.628, 5.186, 14.618], [1.354, 6.583, 14.228], [1.802, 1.757, 14.203]]}, "structure_after_r2SCAN": {"cell_angstrom": [10.5, 10.5, 29.0], "elements": "O O Si O Si O O O O O Si Si O O O O O O O Si O O Si O O O O O Si O O O O Si O Si O Si O O Si O O O Si O O O Si O Si Si Si Si Si O O O O O O O O O Si Si Si Si O Si O Si O O O Hf O O O O O O O Hf Hf O O O O O Hf Hf O O O O O O Hf Hf O O Hf O Hf O O Hf Hf O Hf Hf O O Hf O Hf O O Hf O O O O O O Hf O Hf O O Hf O O O Hf O Hf Hf O O Hf Hf O Gd O Gd Gd O Zr Gd O O O O Gd O O O Gd O Zr O O O", "tags": "111011001000011111000100110010101011101010011011010000000011000001111111212212121112222111212211112111111221122112221222212122221122111211222112111111111111111111111", "positions_angstrom": [[4.699, 3.198, 15.644], [10.216, 4.581, 9.484], [1.27, 0.743, 9.165], [2.556, 7.418, 8.625], [1.623, 0.436, 13.447], [0.686, 10.144, 14.545], [2.048, 0.667, 7.798], [3.734, 3.728, 5.864], [1.392, 9.71, 9.703], [0.396, 8.59, 7.58], [4.088, 7.032, 8.275], [5.14, 9.681, 6.746], [4.251, 5.845, 7.187], [8.98, 1.857, 10.83], [0.678, 0.787, 12.136], [6.156, 4.778, 12.309], [0.134, 7.504, 9.875], [0.821, 3.608, 11.684], [7.866, 5.01, 7.476], [4.957, 4.532, 6.549], [5.914, 10.472, 7.947], [8.199, 10.464, 9.276], [1.022, 4.642, 8.438], [4.654, 8.32, 7.485], [3.48, 3.319, 11.602], [6.455, 8.863, 10.126], [7.579, 8.41, 7.776], [7.849, 2.363, 8.215], [7.8, 7.801, 17.591], [9.134, 9.117, 5.704], [8.011, 3.502, 15.861], [1.551, 3.405, 7.526], [7.013, 4.222, 9.833], [1.189, 8.236, 8.929], [8.891, 10.048, 12.153], [10.246, 4.7, 11.124], [5.066, 7.702, 12.072], [7.139, 3.821, 8.295], [10.631, 6.042, 11.993], [9.204, 5.132, 5.332], [2.195, 3.325, 10.726], [6.347, 9.361, 5.67], [3.873, 10.435, 6.073], [2.176, 4.584, 9.62], [2.759, 5.857, 14.828], [7.524, 7.031, 5.589], [7.289, 6.616, 10.917], [10.295, 1.269, 8.71], [2.306, 0.413, 6.214], [1.972, 1.89, 10.032], [7.704, 5.474, 5.927], [7.001, 9.549, 8.77], [0.225, 5.644, 5.72], [2.143, 3.384, 5.984], [7.676, 8.526, 6.151], [5.615, 3.677, 7.766], [6.231, 4.824, 5.52], [2.024, 1.841, 5.481], [4.975, 6.721, 9.579], [9.189, 1.712, 13.569], [0.423, 7.21, 5.264], [0.58, 5.734, 7.314], [1.295, 9.807, 5.549], [1.266, 4.502, 5.156], [0.193, 8.676, 5.989], [5.838, 7.468, 10.723], [7.265, 4.948, 11.23], [8.801, 1.466, 9.253], [8.748, 4.504, 11.696], [9.536, 1.02, 12.154], [6.912, 5.885, 14.735], [10.578, 6.502, 13.595], [9.438, 7.1, 21.796], [2.14, 5.692, 18.289], [7.688, 9.853, 23.57], [5.941, 8.564, 23.19], [4.215, 0.599, 19.929], [2.442, 4.58, 21.606], [1.186, 8.466, 19.399], [4.192, 2.17, 23.629], [0.573, 3.287, 19.4], [5.893, 1.908, 13.727], [2.98, 10.089, 13.268], [9.444, 3.322, 23.194], [0.69, 0.736, 22.096], [5.946, 4.572, 21.61], [0.694, 2.17, 23.623], [3.913, 0.564, 15.772], [0.32, 5.823, 20.032], [7.309, 3.335, 19.174], [9.439, 8.565, 23.188], [9.339, 10.035, 19.489], [4.185, 9.855, 23.564], [7.689, 7.413, 23.617], [4.635, 3.349, 19.642], [9.525, 0.629, 17.897], [4.192, 5.953, 19.94], [4.858, 8.666, 15.26], [7.69, 5.981, 22.09], [5.337, 9.936, 16.855], [6.625, 8.85, 17.887], [9.718, 7.836, 13.442], [3.809, 6.702, 17.983], [6.784, 10.632, 15.494], [2.532, 9.898, 19.384], [4.187, 7.415, 23.616], [4.19, 4.61, 23.562], [2.633, 4.123, 19.459], [0.678, 1.706, 18.101], [0.686, 9.856, 23.561], [4.188, 5.984, 22.09], [8.309, 5.468, 16.024], [7.776, 5.75, 20.046], [7.694, 2.168, 23.631], [4.191, 0.736, 22.102], [0.692, 4.611, 23.558], [2.919, 2.366, 16.004], [5.944, 9.823, 21.612], [2.441, 7.103, 21.792], [5.944, 3.319, 23.197], [2.443, 1.851, 21.808], [0.699, 0.517, 19.942], [5.94, 7.097, 21.8], [5.012, 5.275, 17.648], [2.438, 9.826, 21.606], [9.442, 4.576, 21.607], [2.443, 3.322, 23.192], [5.943, 1.848, 21.815], [5.933, 1.758, 19.495], [1.973, 10.722, 17.629], [9.441, 1.851, 21.81], [7.692, 0.734, 22.103], [9.028, 8.167, 18.659], [7.684, 0.598, 19.98], [4.073, 5.864, 13.892], [2.439, 8.567, 23.186], [3.15, 6.792, 16.084], [6.028, 4.924, 19.354], [0.689, 5.986, 22.084], [7.695, 4.609, 23.565], [9.434, 9.826, 21.61], [9.355, 4.514, 19.537], [0.394, 7.012, 18.304], [0.69, 7.415, 23.612], [4.602, 3.73, 13.328], [2.284, 4.317, 15.008], [8.763, 9.557, 14.586], [2.29, 9.068, 15.762], [2.666, 2.788, 17.962], [6.471, 2.204, 15.66], [5.196, 10.316, 13.624], [6.937, 8.754, 13.522], [0.768, 7.902, 16.649], [0.727, 2.43, 16.272], [9.669, 5.366, 17.703], [9.135, 8.084, 11.294], [8.434, 7.85, 16.09], [7.256, 6.271, 17.627], [5.839, 1.314, 17.572], [10.601, 3.19, 14.414], [3.802, 8.825, 17.991], [5.717, 7.213, 14.015], [9.881, 5.39, 14.563], [1.602, 6.753, 14.066], [2.059, 1.91, 14.082]]}, "run_times": ["melt and quench of 2 cells with the learned potential PET-MAD, 64 runs (165 atoms): 2,067 to 12,737 s each on 4 vCPUs (AMD EPYC, Intel Xeon).", "r²SCAN relaxation in VASP, 128 runs (165 atoms): 1,001 to 4,158 s each on 16 vCPUs (AMD EPYC, Intel Xeon).", "HSE06 single point in VASP, 4 runs (165 atoms): 1,374 to 1,859 s each on 16 vCPUs (AMD EPYC, Intel Xeon)."]}